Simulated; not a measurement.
{"formula": "Ba2GdZrO6", "space_group": "C2/m", "property": "band gap", "method": {"name": "HSE06, without phonons or spin–orbit coupling", "program": "dft", "known_error": "In our tests HSE06 and r²SCAN disagreed on which magnets are half-metals, as on Co₂MnSi and Co₂FeSi, and we have no test of one spin's gap against measurement."}, "notes": ["HSE06 exaggerates a metal's splitting of the spins, and can make a half-metal of one that really has no such gap, or no moments.", "The calculation keeps the crystal's symmetry, so it could miss a gap that needs orbitals or charges to order, or atoms to pair.", "The remaining notes are on the crystal's structure and ground state.", "Without a U, r²SCAN can turn an insulating oxide or halide with moments into a metal.", "r²SCAN can choose the wrong magnetic order in a metal."], "values": {"band_gap_eV": 0.0, "gap_of_one_spin_eV": 5.95}, "structure": {"cell": {"a": 10.513, "b": 6.066, "c": 6.124, "beta": 125.38}, "sites": [["Ba", "4i", 0.2493, 0, 0.7449], ["Gd", "2a", 0, 0, 0], ["Zr", "2d", 0, 0.5, 0.5], ["O", "4i", 0.2594, 0, 0.197], ["O", "8j", 0.0337, 0.258, 0.2936]], "relaxed_in": "r²SCAN", "starting_structure": "a calculated one from the Alexandria database"}, "ground_state": {"method": "r²SCAN", "program": "dft", "energy_above_hull_meV_per_atom": 82, "band_gap_eV": 0.0, "magnetic_order": "ferromagnetic"}, "notes_on_the_results": {"notes": ["It is a half-metal in HSE06: the minority spin has a gap of 5.95 eV, with the Fermi level about 0.3 eV above the gap's lower edge.", "In r²SCAN it is a half-metal too."]}, "run_times": {"this_property": ["HSE06 single point with band energies, 2 runs (10 atoms, 5×5×5 k-mesh, bands at 15 k-points, spin-polarised): 71 s to 2.5 min each on 16 vCPUs (Intel Xeon).", "PBEsol+U single point, 2 runs (10 atoms, 16 k-points, spin-polarised): 7 to 9 s each on 4 vCPUs (Intel Xeon).", "PBEsol+U search for the lowest filling of the orbitals (10 atoms, 16 k-points, spin-polarised, light settings): 8 s on 4 vCPUs (Intel Xeon).", "Together these used 61 vCPU-minutes."]}}